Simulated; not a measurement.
{"series": "Y in silicides, on a metal's site", "what_changes": "the host", "about": "These values are gathered from the members' own records, and the series may have further members that aren't given here. A pair of members is compared in the methods that have both. The methods disagree on it if two put it in opposite orders, each by more than any stated margin, and it's otherwise too close to tell if one is within that margin. Signs are counted likewise. A percentage is null where the mean size is within the margin. Agreement between methods doesn't show that they're right.", "quantities": [{"quantity": "the solution energy from the guest's element, with the replaced atom going to its own pure element, in eV", "methods_and_checks": [{"for": ["C49 TiSi₂ (Ti site)", "TiSi (Ti site)", "TiSi₂ (Ti site)", "Ti₅Si₃ (Ti site)", "CoSi₂ (Co site)", "NiSi (Ni site)", "NiSi₂ (Ni site)", "Ni₂Si (Ni site)", "Ni₃Si (Ni site)", "ZrSi₂ (Zr site)", "NbSi₂ (Nb site)", "MoSi₂ (Mo site)", "Mo₃Si (Mo site)", "CsCl-type RuSi (Ru site)", "RhSi (Rh site)", "Pd₂Si (Pd site)", "TaSi₂ (Ta site)", "WSi₂ (W site)", "IrSi (Ir site)"], "about": "Calculated in the DFT code at 0 K, at r²SCAN's structures, which began from a learned potential's search. The other methods are single points. These solution energies haven't been checked against measurements."}, {"for": ["VSi₂ (V site)", "CoSi (Co site)"], "about": "The other methods are single points. These solution energies haven't been checked against measurements."}], "members": [{"member": "C49 TiSi₂ (Ti site)", "r²SCAN": 1.26, "PBEsol": 1.21, "RPBE": 1.08, "optB86b-vdW": 1.0}, {"member": "TiSi (Ti site)", "r²SCAN": 1.21, "PBEsol": 1.11, "RPBE": 1.03, "optB86b-vdW": 1.0}, {"member": "TiSi₂ (Ti site)", "r²SCAN": 2.32, "PBEsol": 2.17, "RPBE": 2.03, "optB86b-vdW": 1.95}, {"member": "Ti₅Si₃ (Ti site)", "r²SCAN": 0.92, "PBEsol": 0.84, "RPBE": 0.8, "optB86b-vdW": 0.74}, {"member": "VSi₂ (V site)"}, {"member": "CoSi (Co site)"}, {"member": "CoSi₂ (Co site)", "r²SCAN": 3.91, "PBEsol": 4.06, "RPBE": 3.73, "optB86b-vdW": 3.83}, {"member": "NiSi (Ni site)", "r²SCAN": 3.46, "PBEsol": 3.57, "RPBE": 3.15, "optB86b-vdW": 3.26}, {"member": "NiSi₂ (Ni site)", "r²SCAN": 5.03, "PBEsol": 4.47, "RPBE": 4.13, "optB86b-vdW": 4.14}, {"member": "Ni₂Si (Ni site)", "r²SCAN": 2.16, "PBEsol": 2.14, "RPBE": 1.72, "optB86b-vdW": 1.75}, {"member": "Ni₃Si (Ni site)", "r²SCAN": 2.5, "PBEsol": 2.34, "RPBE": 1.96, "optB86b-vdW": 1.94}, {"member": "ZrSi₂ (Zr site)", "r²SCAN": 0.46, "PBEsol": 0.51, "RPBE": 0.49, "optB86b-vdW": 0.38}, {"member": "NbSi₂ (Nb site)", "r²SCAN": 1.9, "PBEsol": 1.65, "RPBE": 1.7, "optB86b-vdW": 1.47}, {"member": "MoSi₂ (Mo site)", "note": "Its own record lists a doubt.", "r²SCAN": 3.89, "PBEsol": 3.37, "RPBE": 3.37, "optB86b-vdW": 3.13}, {"member": "Mo₃Si (Mo site)", "r²SCAN": 1.77, "PBEsol": 1.59, "RPBE": 1.72, "optB86b-vdW": 1.48}, {"member": "CsCl-type RuSi (Ru site)", "note": "Its own record lists a doubt.", "r²SCAN": 4.09, "PBEsol": 3.57, "RPBE": 3.39, "optB86b-vdW": 3.21}, {"member": "RhSi (Rh site)", "note": "Its own record lists a doubt.", "r²SCAN": 2.77, "PBEsol": 2.68, "RPBE": 2.5, "optB86b-vdW": 2.35}, {"member": "Pd₂Si (Pd site)", "r²SCAN": -0.56, "PBEsol": -0.49, "RPBE": -0.58, "optB86b-vdW": -0.64}, {"member": "TaSi₂ (Ta site)", "r²SCAN": 1.66, "PBEsol": 1.36, "RPBE": 1.38, "optB86b-vdW": 1.18}, {"member": "WSi₂ (W site)", "note": "Its own record lists a doubt.", "r²SCAN": 3.08, "PBEsol": 2.54, "RPBE": 2.54, "optB86b-vdW": 2.34}, {"member": "IrSi (Ir site)", "r²SCAN": 1.11, "PBEsol": 1.17, "RPBE": 0.99, "optB86b-vdW": 0.76}]}, {"quantity": "the migration barrier of the guest and a vacancy as a pair, along the easiest direction, in eV"}, {"quantity": "the activation energy at a fixed concentration of vacancies, in eV"}, {"quantity": "the binding energy of the lowest pair of the guest and a vacancy, positive where they attract, in eV"}]}